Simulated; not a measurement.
{"formula": "Y5Ni2Te", "space_group": "I4/mcm", "property": "relaxed structure and formation energy", "method": {"name": "r²SCAN", "program": "dft", "known_error": "On alloys and other crystals with few anions or none in our tests, it missed measured formation enthalpies by 0.05 eV per atom and volumes by 1.5% on average. Its competing phases and elements may have used any of our builds. Put on one zero, their energies agreed within 0.13 meV per atom in nine of ten, but about one magnetic run in fifty ended in another state."}, "notes": ["A learned potential took the relaxation's first steps, and DFT finished it. No distortion of lower symmetry was looked for, except any that an order of spins or orbitals brings, so the crystal may be unstable against one.", "The values with spin–orbit coupling rest on a further run, with no atom moved. All the others leave it out.", "The hull is built from a list of measured and predicted phases of these elements, in the same method. Most of those were relaxed by a learned potential and then loosely by DFT, which in a few left the potential's cell as it was.", "In our tests the cohesive energies of 22 transition metals missed by 0.4 eV per atom on average, and a compound carries its elements' errors in proportion.", "The states at the Fermi level are averaged over about 0.1 eV.", "A label such as Y1 counts that element's sites, in the structure's order.", "The formation energy is relative to hcp Y (ferromagnetic in r²SCAN, unlike the real metal; the moments lower that metal by about 40 meV per Y atom), ferromagnetic fcc Ni and trigonal Te.", "Our list of phases has no other structure of this formula, so none was compared."], "structure": {"cell": {"a": 7.712, "c": 13.194}, "sites": [["Y", "4c", 0, 0, 0], ["Y", "16l", 0.1544, 0.6544, 0.1352], ["Ni", "8h", 0.3656, 0.8656, 0], ["Te", "4a", 0, 0, 0.25]], "relaxed_in": "r²SCAN", "before_relaxation": {"source": "a calculated one from the Alexandria database", "space_group": "I4/mcm", "cell": {"a": 7.691, "c": 13.377}, "sites": [["Y", "4c", 0, 0, 0], ["Y", "16l", 0.1551, 0.6551, 0.1363], ["Ni", "8h", 0.3665, 0.8665, 0], ["Te", "4a", 0, 0, 0.25]]}}, "values": {"formation_energy_eV_per_atom": -0.58, "energy_above_hull_meV_per_atom": 22, "cohesive_energy_eV_per_atom": 4.6, "band_gap_eV": 0.0, "states_at_fermi_level_per_eV_per_atom": 0.77, "unenhanced_sommerfeld_coefficient_mJ_per_K2_per_mol_of_atoms": 1.81, "density_g_per_cm3": 5.84, "volume_Å3_per_atom": 24.52, "magnetic_order": "none", "formation_energy_with_spin_orbit_eV_per_atom": -0.578, "band_gap_with_spin_orbit_eV": 0.0, "states_at_fermi_level_with_spin_orbit_per_eV_per_atom": 0.77, "dimensions_of_bonding": 3, "is_polar": false, "nearest_neighbours_Å": {"Y–Ni": 2.86, "Y–Te": 3.29}, "neighbours": {"Y1": "4 Ni at 3.00 Å, 2 Te at 3.30 Å and 8 Y at 3.42 Å", "Y2": "3 Ni (2 at 2.86 and 1 at 2.91 Å), 2 Te at 3.29 Å and 5 Y at 3.37 to 3.68 Å", "Ni": "8 Y (4 at 2.86, 2 at 2.91 and 2 at 3.00 Å) and 1 Ni at 2.93 Å", "Te": "10 Y (8 at 3.29 and 2 at 3.30 Å)"}, "lowest_mixture_of_other_formulas": [{"formula": "Y7Ni2Te2", "space_group": "Imm2", "share_of_atoms": 0.688, "formation_energy_eV_per_atom": -0.736, "structure_is_by_analogy": true}, {"formula": "YNi", "space_group": "Pnma", "share_of_atoms": 0.188, "formation_energy_eV_per_atom": -0.374, "structure_is_from": "the Materials Project"}, {"formula": "Y3Ni", "space_group": "Pnma", "share_of_atoms": 0.125, "formation_energy_eV_per_atom": -0.206, "structure_is_from": "the Materials Project"}], "energy_above_that_mixture_meV_per_atom": 22}, "notes_on_the_results": {"notes": ["The relaxed crystal is itself among the listed phases, one from Alexandria.", "No lower state came from starting with parallel spins."]}, "run_times": {"relaxation_and_ground_state": ["The learned potential PET-OMat, first guess at the structure, which DFT may not use (16 atoms): 11 s on 4 vCPUs (AMD EPYC).", "r²SCAN single point, 3 runs (16 atoms): from 15 s (5×5×5 k-mesh, light settings) to 28 s (245 k-points) on 4 vCPUs (Intel Xeon), summing to 67 s.", "r²SCAN single point, 2 runs (16 atoms, 5×5×5 k-mesh, spin-polarised, light settings): 16 to 20 s each on 16 vCPUs (Intel Xeon).", "r²SCAN relaxation (16 atoms, 5×5×5 k-mesh, 5 steps): 18 s on 16 vCPUs (Intel Xeon).", "r²SCAN single point with band energies (16 atoms, 5×5×5 k-mesh, bands at 70 k-points): 14 s on 16 vCPUs (Intel Xeon).", "r²SCAN single point with density of states (16 atoms, 75 k-points, 600-point k-mesh for the density of states): 18 s on 16 vCPUs (Intel Xeon).", "r²SCAN+SOC single point with density of states (16 atoms, 75 k-points, 600-point k-mesh for the density of states): 49 s on 16 vCPUs (Intel Xeon).", "Together these used 41 vCPU-minutes."]}}